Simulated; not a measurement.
{"formula": "La3VO5(OH)3", "space_group": "P2_1/m", "property": "lattice thermal conductivity", "of": {"temperature_K": 300}, "method": {"name": "the phonons' Boltzmann equation with three-phonon, four-phonon and isotope scattering but none by spins, and wave-like tunnelling between branches, on forces from r²SCAN+U", "program": "The DFT code, phono3py 4.13 and FourPhonon 1.3, with our own scripts for the force constants", "known_error": "In our tests near 300 K, some in PBEsol, crystals that were too anharmonic for this method or had imaginary modes came out at 0.3 to 4 times the measured value."}, "notes": ["The crystal is taken as perfectly ordered, and any mixing of its elements on one kind of site, as in a solid solution, would usually lower the conductivity, and greatly if their masses differ widely.", "The forces are those of the ferromagnetic state that was calculated, at 0 K. Heat that the spins carry is left out, and so is their scattering of phonons. That scattering would lower the lattice's part, above all where the spins are disordered. In our test at 300 K, MnF₂, MnO and MnTe, and NiO and Fe₂O₃ with a U, came out at 0.7 to 1.4 times their measured conductivities, but Cr₂O₃ at 3.4 times.", "An element's sites are numbered in the order in which the structure lists them.", "Wavevectors q are in the reciprocal axes of the conventional cell.", "The remaining notes are on the crystal's structure and ground state.", "r²SCAN+U can choose the wrong magnetic order, or give one to a crystal that really has none.", "A U can give moments to a compound with one d electron that really has none, as it does the metal SrVO₃, and VO₂, whose ions really pair."], "caution": "Some of these results are doubtful; see the notes after them.", "values": {"conductivity_W_per_m_K": null}, "structure": {"cell": {"a": 5.689, "b": 10.685, "c": 6.405, "beta": 104.53}, "sites": [["La", "2e", 0.2235, 0.25, 0.1993], ["La", "4f", 0.3114, 0.0435, 0.6984], ["V", "2e", 0.8092, 0.25, 0.5284], ["O", "2e", 0.4624, 0.25, 0.9118], ["O", "2e", 0.9457, 0.25, 0.7975], ["O", "4f", 0.0112, 0.628, 0.5962], ["O", "4f", 0.2651, 0.021, 0.0692], ["O", "4f", 0.4565, 0.6325, 0.5397], ["H", "2e", 0.6329, 0.25, 0.9133], ["H", "4f", 0.155, 0.5412, 0.0989]], "relaxed_in": "r²SCAN+U (U = 1 eV on V)", "starting_structure": "a calculated one from the Materials Project"}, "ground_state": {"method": "r²SCAN+U", "program": "dft", "energy_above_hull_meV_per_atom": 0, "magnetic_order": "ferromagnetic", "kind_of_order_is_decided_in_this_method": false}, "notes_on_the_results": {"notes": ["The conductivity isn't settled, since the calculation gives its phonons a mean width of 55.1% of their frequencies, counting none as over 100%, which is too wide for the method, whose limit is 8%. That width may be the method's error, since the crystal has stiff bonds, with phonons up to 3769 cm⁻¹, and where such bonds swing, as in a molecular ion, this method can overstate four-phonon scattering. Without four-phonon scattering, whose calculated rates are unsure once they are so high, the mean width would be 3.7%. The fitted force constants give no imaginary phonon.", "The solution itself came to 0.97 W/(m K), as a mean over directions. That and the figures below may be far off, and count as no values. In our tests, crystals that were too anharmonic mostly came out at 0.4 to 0.9 times their measured conductivities, but CuI at 4 times. The force constants were fitted to the forces in 70 randomly displaced supercells, with Born charges found by perturbation theory with PBEsol+U, on the crystal as relaxed in that, with a U of 2.4 eV on V.", "By direction, the solution came to 1.21 W/(m K) along a, 0.96 along b and 0.79 along c, and its principal values are 0.74, 0.96 and 1.21. The lowest lies 3° from the normal to a and b.", "The heat capacity is 2.40 MJ/(m³ K). In displacements as large as classical thermal motion's, the cubic forces are 18% of the harmonic ones. The strongest bonds set that figure, which says little of a loosely held atom. Over all the modes, most of which carry little heat, the phonons' widths are on average 55.1% of their frequencies, and would be 3.7% without four-phonon scattering. Four-phonon collisions make 67% of the scattering of those that carry the heat.", "Half of the heat is carried by phonons below 29 cm⁻¹, and nine tenths below 197, in a spectrum that reaches 3769 and whose widest gap runs from 861 to 3683. Half is carried by free paths of over 12 nm, in modes that hold 0.12% of the heat capacity. Half is carried by phonons that are faster than 2.7 km/s, and half by those that live longer than 4.9 ps. These medians follow whichever modes still carry the heat, so more scattering can raise them.", "By frequency, in steps of 50 cm⁻¹ from zero, the shares of the heat are 69, 13, 6, 2, 1, 3 and 2%, with 4% above 350. By branch, counted from the lowest at each wavevector, the first 6 carry 17, 54, 4, 2, 3 and 1%, and the other 84 together 19%.", "These are the 8 modes with the largest shares of the heat on this mesh of 147 wavevectors, each with its number of equivalent wavevectors, its frequency, speed and lifetime, and their joint share: branch 2 at q = (1/7, 0, 0), ×2, 24 cm⁻¹, 2.7 km/s, 23 ps, 16.8%; branch 2 at q = (0, 1/3, 0), ×2, 30 cm⁻¹, 2.8 km/s, 9.4 ps, 10.2%; branch 2 at q = (1/7, 0, −1/7), ×2, 28 cm⁻¹, 2.8 km/s, 13 ps, 9.4%; branch 2 at q = (0, 0, 1/7), ×2, 22 cm⁻¹, 2.8 km/s, 10 ps, 6.7%; branch 1 at q = (0, 0, 1/7), ×2, 21 cm⁻¹, 2.7 km/s, 7.3 ps, 4.5%; branch 1 at q = (1/7, 0, 0), ×2, 20 cm⁻¹, 2.4 km/s, 7.1 ps, 4.0%; branch 2 at q = (1/7, 1/3, 0), ×4, 45 cm⁻¹, 3.1 km/s, 1.1 ps, 2.1%; branch 3 at q = (1/7, 0, 0), ×2, 46 cm⁻¹, 5.0 km/s, 0.69 ps, 1.7%. The modes nearest Γ also stand for the longer waves that the mesh misses, so their shares, and those of the lowest frequencies, depend on the mesh. The four-phonon rates are sampled at random, so the lifetime and share of a mode that is scattered mostly that way can be far off.", "It would be 177% higher without four-phonon scattering, the same with one isotope of each element, and the same by relaxation times, which treat every collision as resisting the flow. The rise without four-phonon scattering is more than those collisions' share suggests, partly since it rests on modes with little other scattering, which are sampled coarsely. Tunnelling between modes gives 73% of it, or 0.71 W/(m K), which is left out of the shares of the heat above. Our own correction for the longest sound waves, which phono3py's mesh samples poorly, gives 6% of the conductivity. In grains of 100 nm, whose walls scatter every phonon, it is 0.92 W/(m K), or 95% as much. That includes 0.71 W/(m K) of tunnelling, which was calculated again with the walls' scattering added to the modes' widths. Of the heat in those grains, tunnelling aside, half is carried below 39 cm⁻¹ and nine tenths below 266, and the lowest three branches carry 70%. With tunnelling, the conductivity within such a grain is 1.13 W/(m K) along a, 0.93 along b and 0.75 along c. Tunnelling isn't calculated again for the mean values without four-phonon scattering and with one isotope of each element, but is held at 0.71 W/(m K).", "By the fitted force constants, the lowest optical mode at Γ is 47 cm⁻¹, with 72% of its kinetic energy on La (70% on La2) and 24% on O (13% on O2); and the lowest mode of the waves that double the cell, at q = (0, 1/2, 0), is 35 cm⁻¹, moving the atoms mostly along a, with 69% of its kinetic energy on La (51% on La2 and 19% on La1) and 22% on O. Under 40 cm⁻¹ the fit can be off by tens of cm⁻¹, and can hide a weak instability. A mode can be low because its atoms are heavy, so these shares needn't show which atom is held most loosely.", "At 300 K its phonons are strongly damped. Heat then also shifts their frequencies, which is left out, and can change the value by a third or more. The widths and the four-phonon share may be too high, and the conductivity too low, since the crystal has stiff bonds, with phonons up to 3769 cm⁻¹, and where such bonds swing, as in a molecular ion, this method can overstate four-phonon scattering. Hydrogen's zero-point motion is large, and its effect on the force constants is left out. In our test, r²SCAN gave LiH 1.5 times its measured conductivity, and NaH 3 times a pressed pellet's.", "A separate calculation of its harmonic spectrum, by frozen waves, found no imaginary mode at its own wavevectors.", "The remaining notes are on the crystal's structure and ground state.", "The magnetic order is undecided, since the lowest states are too close to rank with confidence.", "The gap depends on the order: in r²SCAN+U and on the same k-points, another state, with opposed spins and no net moment, has a gap that is 0.05 eV wider."]}, "run_times": {"this_property": ["Drawing of randomly displaced supercells: 4 s on 4 vCPUs (Intel Xeon).", "r²SCAN+U single point, 74 runs (spin-polarised): from 33 s (90 atoms, 2×2×2 k-mesh) to 6.9 min (150 atoms, 12 k-points) on 16 vCPUs, summing to 3.0 h.", "PBEsol+U single point, 2 runs (30 atoms, 36 k-points, spin-polarised): 33 to 37 s each on 4 vCPUs (Intel Xeon).", "PBEsol+U single point (30 atoms, 120 k-points, spin-polarised): 27 s on 16 vCPUs (AMD EPYC).", "PBEsol+U search for the lowest filling of the orbitals (30 atoms, 8 k-points, spin-polarised, light settings): 30 s on 4 vCPUs (AMD EPYC).", "PBEsol+U relaxation (30 atoms, 36 k-points, spin-polarised, 7 steps): 44 s on 16 vCPUs (Intel Xeon).", "PBEsol+U single point with band energies, 3 runs (30 atoms, 120 k-points, spin-polarised): from 24 s (bands at 11 k-points) to 50 s (bands at 77 k-points) on 16 vCPUs, summing to 1.8 min.", "PBEsol+U DFPT permittivity and Born charges with their ground state (30 atoms, 48 k-points, further k-points of its own for the field's response, spin-polarised): 2.1 min on 16 vCPUs (Intel Xeon).", "phono3py and FourPhonon, phonon Boltzmann transport with three-phonon scattering and randomly sampled four-phonon processes, after a fit of force constants to given forces (30 atoms, 147 three-phonon q-points): 10 min on 16 vCPUs (AMD EPYC).", "Together these used 51 vCPU-hours."]}}